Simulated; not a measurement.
{"formula": "CrPa2O7", "space_group": "R-3m", "property": "band gap", "method": {"name": "HSE06, without phonons or spin–orbit coupling", "program": "dft", "known_error": "In our tests HSE06 and r²SCAN disagreed on which magnets are half-metals, as on Co₂MnSi and Co₂FeSi, and we have no test of one spin's gap against measurement."}, "notes": ["HSE06 exaggerates a metal's splitting of the spins, and can make a half-metal of one that really has no such gap, or no moments.", "The calculation keeps the crystal's symmetry, so it could miss a gap that needs orbitals or charges to order, or atoms to pair.", "The remaining notes are on the crystal's structure and ground state.", "Few compounds of Pa have been made, so a missing competing phase is likelier than usual.", "Without a U, r²SCAN can turn an insulating oxide or halide with moments into a metal.", "r²SCAN can give a metal moments that are too large, or that the real one lacks, and can choose the wrong order."], "caution": "The crystal's structure or ground state is in some doubt; see the notes after the results.", "structure": {"cell": {"a": 3.784, "c": 29.324}, "sites": [["Cr", "3a", 0, 0, 0], ["Pa", "6c", 0, 0, 0.4286], ["O", "3b", 0, 0, 0.5], ["O", "6c", 0, 0, 0.0658], ["O", "6c", 0, 0, 0.2233], ["O", "6c", 0, 0, 0.3479]], "relaxed_in": "r²SCAN", "starting_structure": "a calculated one from the Alexandria database"}, "values": {"band_gap_eV": 0.0, "gap_of_one_spin_eV": 4.5}, "ground_state": {"method": "r²SCAN", "program": "dft", "energy_above_hull_meV_per_atom": 220, "band_gap_eV": 0.0, "band_gap_with_spin_orbit_eV": 0.0, "magnetic_order": "ferromagnetic", "kind_of_order_is_decided_in_this_method": false}, "notes_on_the_results": {"notes": ["The valence and conduction bands overlap, by at least 0.35 eV.", "It is a half-metal in HSE06: the minority spin has a gap of 4.50 eV, with the Fermi level about 1.2 eV above the gap's lower edge.", "In r²SCAN it is a half-metal too.", "The remaining notes are on the crystal's structure and ground state.", "The magnetic order is undecided, since the lowest states are too close to rank with confidence.", "The Cr ions lie on a symmetry axis and, by a rough count from the net moment, may have their d level partly filled, and no run started from a Jahn–Teller distortion that alternates from ion to ion. So r²SCAN could have missed a gap that needs such a distortion, or an order of the orbitals or charges."]}, "run_times": {"this_property": ["HSE06 single point with band energies, 4 runs (10 atoms, 144 k-points, bands at 6 k-points, spin-polarised): 2.2 to 8.2 min each on 16 vCPUs, summing to 19 min.", "PBEsol+U single point, 5 runs (10 atoms, 25 k-points, spin-polarised): 8 to 27 s each on 4 vCPUs (Intel Xeon), summing to 76 s.", "PBEsol+U search for the lowest filling of the orbitals (10 atoms, 25 k-points, spin-polarised, light settings): 33 s on 4 vCPUs (Intel Xeon).", "Together these used 5.1 vCPU-hours."]}}